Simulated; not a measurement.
{"formula": "InI", "space_group": "Cmcm", "property": "band gap under pressure", "method": {"name": "r²SCAN+rVV10, from cells of slightly less and more volume with the shape and atoms relaxed, at 0 K", "program": "dft", "known_error": "In our tests of r²SCAN on nine mostly stiff crystals without moments, the gap's dE/d ln V was on average 1.0 eV from the measured one and its dE/dP 7 meV per GPa, though a soft crystal's error per GPa can be many times that."}, "notes": ["The slopes leave out spin–orbit coupling, which can change them.", "The remaining notes are on the crystal's structure and ground state.", "The gap of a halide in r²SCAN+rVV10 is typically 25 to 35% too narrow, by our tests."], "caution": "The crystal's structure or ground state is in some doubt; see the notes after the results.", "structure": {"cell": {"a": 4.83, "b": 12.651, "c": 4.713}, "sites": [["In", "4c", 0, 0.0995, 0.25], ["I", "4c", 0, 0.353, 0.25]], "relaxed_in": "r²SCAN+rVV10", "starting_structure": "a measured one from the Crystallography Open Database"}, "values": {"gap_slope_with_pressure_meV_per_GPa": -273, "gap_slope_with_log_volume_eV": 5.21, "least_direct_gap_slope_with_log_volume_eV": 3.4, "hydrostatic_bulk_modulus_GPa": 19.0}, "ground_state": {"method": "r²SCAN+rVV10", "program": "dft", "energy_above_hull_meV_per_atom": 0, "band_gap_eV": 1.23, "band_gap_with_spin_orbit_eV": 1.19, "magnetic_order": "none"}, "notes_on_the_results": {"notes": ["With 2% less and more volume (steps of 0.02 in ln V), and the shape and atoms relaxed, the pressure changes by +0.40 and −0.36 GPa, which is a bulk modulus of 19.0 GPa. Each 1% of volume changes a by 0.22%, b by 0.35% and c by 0.43%.", "The r²SCAN+rVV10 gap changes by −105 meV when squeezed and by +103 meV when stretched, so dE/d ln V is 5.21 eV and dE/dP is −273.3 meV per GPa.", "The least direct gap changes by −66 meV when squeezed and by +70 meV when stretched, so its dE/d ln V is 3.40 eV and its dE/dP is −178.5 meV per GPa.", "The remaining notes are on the crystal's structure and ground state.", "Learned potentials relaxed some other structures of this formula and put them higher, and DFT didn't calculate them, so one may still be lower."]}, "run_times": {"this_property": ["r²SCAN+rVV10 relaxation in a fixed cell, 6 runs (4 atoms, 256 k-points): from 13 s (1 step) to 24 s (4 steps) on 4 vCPUs (AMD EPYC), summing to 1.9 min.", "r²SCAN+rVV10 single point with band energies, 3 runs (4 atoms, 75 k-points): from 9 s (bands at 49 k-points) to 10 s (bands at 54 k-points) on 4 vCPUs (AMD EPYC), summing to 29 s.", "Together these used 9.4 vCPU-minutes."]}}